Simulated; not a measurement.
{"formula": "CaPd4As3", "space_group": "P4/mmm", "property": "optical response and colour of a metal", "method": {"name": "r²SCAN", "program": "dft", "known_error": "In our tests on 21 metals, its reflectance near 633 nm missed the measured one by 4 percentage points in the median, but by 19 to 28 in copper, TiN and AuAl₂, and in an earlier test by 38 in VN."}, "notes": ["The spectrum is that of independent particles, without local fields or spin–orbit coupling. The free electrons' damping isn't calculated, but taken as 0.1 eV. The transitions between bands are smeared by 0.1 eV, and their lifetimes, which would smooth peaks and dips, are left out.", "A reflectance is a flat surface's at normal incidence, and the colour is that of its mirror reflection in daylight. They and ε are means over polarisations. The film is free-standing and has that mean ε, and the sunlight is AM1.5G. The sphere is far smaller than the wavelength, and a value for a range is a mean over photon energy. The dip is the lowest clear local minimum from 390 to 750 nm, and its place is only rough.", "The lowest plasmon is taken as the first energy at which ε₁ rises through zero with an ε₂ under 2, or under 5 if that zero is sharp. The strongest peak of energy loss can lie far higher. Over 8 eV ε₁ often grazes zero, so the plasmon can be many eV wide, and another zero could have counted. Its energy hasn't been tested against measurement."], "values": {"unscreened_plasma_energy_of_free_electrons_eV": 4.83, "least_unscreened_plasma_energy_over_polarisations_eV": 4.58, "polarisation_of_plasmon_and_onset": "none, as they are those of the mean ε", "lowest_plasmon_eV": 14.45, "interband_onset_eV": null, "reflectance_percent": {"450 nm": 37, "550 nm": 43, "633 nm": 43, "650 nm": 44}, "permittivity_at_633_nm": {"ε1": 0.23, "ε2": 11}, "dip_in_reflectance": {"wavelength_nm": 460, "reflectance_percent": 37}, "interband_ε2": {"0.5 eV": 45, "0.75 eV": 26, "1 eV": 25, "1.25 eV": 16, "1.5 eV": 11, "2 eV": 11, "3 eV": 9.3, "5 eV": 5.6}, "colour_CIELAB": {"L*": 72, "a*": -4, "b*": 6, "C*": 7}, "sunlight_absorbed_by_an_opaque_piece_percent": 45, "daylight_through_a_10_nm_film_percent": 36, "width_of_hyperbolic_range_eV": 0.0, "absorption_of_a_small_sphere_in_water_um2_per_um3": {"400 to 700 nm": 21, "700 to 1350 nm": 9.1}, "mean_interband_ε2_from_800_to_2500_nm": 23}, "structure": {"cell": {"a": 4.267, "c": 7.971}, "sites": [["Ca", "1a", 0, 0, 0], ["Pd", "4i", 0, 0.5, 0.3196], ["As", "1b", 0, 0, 0.5], ["As", "2h", 0.5, 0.5, 0.154]], "relaxed_in": "r²SCAN", "starting_structure": "a calculated one from the Alexandria database"}, "ground_state": {"method": "r²SCAN", "program": "dft", "energy_above_hull_meV_per_atom": 49, "magnetic_order": "none"}, "notes_on_the_results": {"notes": ["The free electrons' plasma energy is 4.83 eV (5.0 across c and 4.6 along c). The mean ε₁ first rises through zero at 1.93 eV, but with an ε₂ of 11 that is too damped to count as a plasmon. The lowest zero that is sharp, or has little loss, is the plasmon at 14.45 eV.", "The mean ε₂ of the transitions between bands is already over 1 at 0.3 eV, the lowest energy that is looked at, so no onset is given. A clear window, in which it stays under 1 just above the plasmon, is looked for only where the plasmon lies under 5 eV.", "At 633 nm, by axis, ε is −0.23 + 11i across c and 1.2 + 10i along c. Depending on the polarisation, it reflects 45% across c and 41% along c, a contrast of 4 points.", "The absorption of a small sphere of it in water has no strong, clear peak between 0.5 and 5 eV, but rises to 59 μm² per μm³ by 5 eV. The sphere's plasmon needs ε₁ near −3.5 and a small ε₂.", "From 2.25 eV to 4.33 eV, ε₁ is negative for one polarisation and positive for another, and that is the widest of several such stretches. But to count as hyperbolic it has to be larger in size than ε₂ in both, and no such range is 0.05 eV wide. Within that stretch it comes nearest at 2.65 eV, where ε is 2.3 + 7.4i across c and −3.0 + 10i along c."]}, "run_times": {"this_property": ["r²SCAN single point with independent-particle optics (8 atoms, 392 k-points, 196-point k-mesh for the optics, 134 bands, k·p interpolation between the k-points): 61 s on 4 vCPUs (AMD EPYC)."]}}